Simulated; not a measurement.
{"formula": "Nb4FeRu5", "space_group": "C2/m", "property": "orbital make-up of the electronic states", "method": {"name": "r²SCAN, with Löwdin's projections of the states", "program": "our DFT code", "known_error": "In our tests on 61 crystals, our DFT code and VASP agreed within 0.05 eV on a centre and 1 point on a share nine times in ten, but another choice of orbitals often changes a share by 10 to 60% of itself, and typically moves a centre by 0.1 eV, or by 0.3 for an early metal's d and 0.7 for a metal's p."}, "notes": ["Our DFT code projects the states on free atoms' orbitals, made orthogonal by Löwdin's method, and our own script averages over energy, so counts and shares are approximate.", "A shell's centre is the mean energy of the middle 80% of its filled states, over all its element's atoms, and its marks are the means around their 10% and 90% points. Its count includes its share of the bonds, so a formally empty shell has one too.", "Energies are from the Fermi level, and states are counted down to −12 eV, or −17 for Nb 4d. A shell may have gaps between its marks, so its centre is a mean and needn't be a level. Weight in a distant band can pull a mark far out, and the centre too.", "Densities of states are of both spins, and are converged to about 5%, except beside narrow peaks and in dips. Those at the Fermi level are averaged over about 0.1 eV, so beside a steep edge they take in its tail.", "The rest of the states lies in shells that aren't named, such as most elements' outer s, or in no orbital, as between the atoms. Most metals' empty p shells aren't projected on, so their neighbours' counts and shares take in part of that weight.", "The remaining notes are on the crystal's structure and ground state.", "r²SCAN puts the magnetic metals Cr, Fe and Co too low in energy beside many of their compounds, so one that has been made can seem unstable, most of all where that element is among its competing phases.", "r²SCAN can give a metal moments that are too large, or that the real one lacks, and can choose the wrong order."], "structure": {"cell": {"a": 14.391, "b": 4.284, "c": 5.337, "beta": 112.36}, "sites": [["Nb", "4i", 0.1955, 0, 0.1253], ["Nb", "4i", 0.4193, 0, 0.6629], ["Fe", "2a", 0, 0, 0], ["Ru", "2c", 0, 0, 0.5], ["Ru", "4i", 0.2025, 0, 0.6146], ["Ru", "4i", 0.3829, 0, 0.1394]], "relaxed_in": "r²SCAN", "starting_structure": "a calculated one from the Alexandria database"}, "values": {"filled_shells": {"Nb 4d": {"electrons_per_atom": 4.1, "centre_eV": -3.14, "lower_mark_eV": -5.1, "upper_mark_eV": -0.9}, "Fe 3d": {"electrons_per_atom": 6.7, "centre_eV": -2.29, "lower_mark_eV": -4.2, "upper_mark_eV": -0.6}, "Ru 4d": {"electrons_per_atom": 7.3, "centre_eV": -2.98, "lower_mark_eV": -4.8, "upper_mark_eV": -1.0}}, "states_at_the_fermi_level_per_eV_per_atom": 0.48, "mean_states_per_eV_per_atom_in_ranges_from_the_fermi_level": {"−1.5 to 0 eV": 0.84, "−0.3 to 0 eV": 0.51, "0 to 0.3 eV": 0.5, "0 to 1.5 eV": 0.94}, "shares_at_the_fermi_level_percent": {"Ru 4d": 44, "Nb 4d": 31, "Fe 3d": 12, "the rest": 13}, "states_at_the_fermi_level_per_eV_per_atom_of_its_element": {"Nb 4d": 0.37, "Fe 3d": 0.59, "Ru 4d": 0.42}}, "ground_state": {"method": "r²SCAN", "program": "our DFT code", "energy_above_hull_meV_per_atom": 52, "magnetic_order": "ferromagnetic"}, "notes_on_the_results": {"notes": ["Within 1.5 eV of the Fermi level the density of states, per eV and atom and averaged over about 0.1 eV, is highest (1.37) at the upper end of that range. Within 1.5 eV of the Fermi level it is lowest (0.47) at +0.05 eV."]}, "run_times": {"this_property": ["Our DFT code, r²SCAN single point with density of states (10 atoms, 567 k-points, 3,328-point k-mesh for the density of states, spin-polarised): 2.6 min on 16 vCPUs (AMD EPYC)."]}}